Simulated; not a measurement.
{"formula": "RhIr2Ga3", "space_group": "P4/mmm", "property": "optical response and colour of a metal", "method": {"name": "r²SCAN", "program": "dft", "known_error": "In our tests on 21 metals, its reflectance near 633 nm missed the measured one by 4 percentage points in the median, but by 19 to 28 in copper, TiN and AuAl₂, and in an earlier test by 38 in VN."}, "notes": ["The spectrum is that of independent particles, without local fields or spin–orbit coupling. The free electrons' damping isn't calculated, but taken as 0.1 eV. The transitions between bands are smeared by 0.1 eV, and their lifetimes, which would smooth peaks and dips, are left out.", "A reflectance is a flat surface's at normal incidence, and the colour is that of its mirror reflection in daylight. They and ε are means over polarisations. The film is free-standing and has that mean ε, and the sunlight is AM1.5G. The sphere is far smaller than the wavelength, and a value for a range is a mean over photon energy.", "The lowest plasmon is taken as the first energy at which ε₁ rises through zero with an ε₂ under 2, or under 5 if that zero is sharp. The strongest peak of energy loss can lie far higher. Over 8 eV ε₁ often grazes zero, so the plasmon can be many eV wide, and another zero could have counted. Its energy hasn't been tested against measurement."], "structure": {"cell": {"a": 3.018, "c": 9.053}, "sites": [["Rh", "1a", 0, 0, 0], ["Ir", "2g", 0, 0, 0.3323], ["Ga", "1d", 0.5, 0.5, 0.5], ["Ga", "2h", 0.5, 0.5, 0.1631]], "relaxed_in": "r²SCAN", "starting_structure": "a calculated one from the Alexandria database"}, "values": {"unscreened_plasma_energy_of_free_electrons_eV": 4.9, "least_unscreened_plasma_energy_over_polarisations_eV": 4.67, "polarisation_of_plasmon_and_onset": "none, as they are those of the mean ε", "lowest_plasmon_eV": 19.84, "interband_onset_eV": null, "reflectance_percent": {"450 nm": 47, "550 nm": 46, "633 nm": 47, "650 nm": 48}, "permittivity_at_633_nm": {"ε1": 3.3, "ε2": 16}, "interband_ε2": {"0.5 eV": 24, "0.75 eV": 23, "1 eV": 26, "1.25 eV": 21, "1.5 eV": 19, "2 eV": 16, "3 eV": 13, "5 eV": 6.0}, "colour_CIELAB": {"L*": 74, "a*": 1, "b*": 0, "C*": 1}, "sunlight_absorbed_by_an_opaque_piece_percent": 47, "daylight_through_a_10_nm_film_percent": 28, "width_of_hyperbolic_range_eV": 0.0, "absorption_of_a_small_sphere_in_water_um2_per_um3": {"400 to 700 nm": 15, "700 to 1350 nm": 6.6}, "mean_interband_ε2_from_800_to_2500_nm": 22}, "ground_state": {"method": "r²SCAN", "program": "dft", "energy_above_hull_meV_per_atom": 5, "magnetic_order": "none"}, "notes_on_the_results": {"notes": ["The free electrons' plasma energy is 4.90 eV (5.0 across c and 4.7 along c). The mean ε₁ first rises through zero at 1.41 eV, but with an ε₂ of 20 that is too damped to count as a plasmon. The lowest zero that is sharp, or has little loss, is the plasmon at 19.84 eV.", "Up to 8 eV, the mean ε₂ of the transitions between bands has local peaks of 26 at 1.0 eV and 13 at 7.1 eV. It is already over 1 at 0.3 eV, the lowest energy that is looked at, so no onset is given. A clear window, in which it stays under 1 just above the plasmon, is looked for only where the plasmon lies under 5 eV.", "Between 0.5 and 5 eV, a small sphere of it in water absorbs with its most prominent peak at 4.84 eV, where its cross-section for each volume is 59 μm² per μm³ and ε is 0.22 + 6.6i for the polarisation that absorbs most. The sphere's plasmon needs ε₁ near −3.5 and a small ε₂.", "From 4.69 eV to 4.78 eV, ε₁ is negative for one polarisation and positive for another, and that is the widest of several such stretches. But to count as hyperbolic it has to be larger in size than ε₂ in both, and no such range is 0.05 eV wide. Within that stretch it comes nearest at 4.75 eV, where ε is −0.16 + 7.0i across c and 0.17 + 7.1i along c."]}, "run_times": {"this_property": ["r²SCAN single point with independent-particle optics (6 atoms, 726 k-points, 363-point k-mesh for the optics, 89 bands, k·p interpolation between the k-points): 66 s on 4 vCPUs (AMD EPYC)."]}}